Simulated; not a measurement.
{"formula": "Pd6AgAl", "space_group": "P4/mmm", "property": "orbital make-up of the electronic states", "method": {"name": "r²SCAN, with Löwdin's projections of the states", "program": "our DFT code", "known_error": "In our tests on 61 crystals, our DFT code and VASP agreed within 0.05 eV on a centre and 1 point on a share nine times in ten, but another choice of orbitals often changes a share by 10 to 60% of itself, and typically moves a centre by 0.1 eV, or by 0.3 for an early metal's d and 0.7 for a metal's p."}, "notes": ["Our DFT code projects the states on free atoms' orbitals, made orthogonal by Löwdin's method, and our own script averages over energy, so counts and shares are approximate.", "A shell's centre is the mean energy of the middle 80% of its filled states, over all its element's atoms, and its marks are the means around their 10% and 90% points. Its count includes its share of the bonds, so a formally empty shell has one too.", "Energies are from the Fermi level, and states are counted down to −12 eV, or −17 for Al 3p. A shell may have gaps between its marks, so its centre is a mean and needn't be a level. Weight in a distant band can pull a mark far out, and the centre too.", "Densities of states are of both spins, and are converged to about 5%, except beside narrow peaks and in dips. Those at the Fermi level are averaged over about 0.1 eV, so beside a steep edge they take in its tail.", "The rest of the states lies in shells that aren't named, such as most elements' outer s, or in no orbital, as between the atoms. Most metals' empty p shells aren't projected on, so their neighbours' counts and shares take in part of that weight."], "structure": {"cell": {"a": 3.964, "c": 7.626}, "sites": [["Pd", "1a", 0, 0, 0], ["Pd", "1b", 0, 0, 0.5], ["Pd", "4i", 0, 0.5, 0.2614], ["Ag", "1c", 0.5, 0.5, 0], ["Al", "1d", 0.5, 0.5, 0.5]], "relaxed_in": "r²SCAN", "starting_structure": "a calculated one from the Alexandria database"}, "values": {"filled_shells": {"Pd 4d": {"electrons_per_atom": 9.4, "centre_eV": -2.58, "lower_mark_eV": -4.7, "upper_mark_eV": -0.7}, "Ag 4d": {"electrons_per_atom": 9.8, "centre_eV": -4.43, "lower_mark_eV": -5.4, "upper_mark_eV": -2.1}, "Al 3p": {"electrons_per_atom": 1.9, "centre_eV": -3.93, "lower_mark_eV": -5.7, "upper_mark_eV": -1.3}}, "states_at_the_fermi_level_per_eV_per_atom": 0.93, "mean_states_per_eV_per_atom_in_ranges_from_the_fermi_level": {"−1.5 to 0 eV": 1.46, "−0.3 to 0 eV": 1.17, "0 to 0.3 eV": 0.6, "0 to 1.5 eV": 0.33}, "shares_at_the_fermi_level_percent": {"Pd 4d": 82, "Al 3p": 3, "Ag 4d": 2, "the rest": 13}, "states_at_the_fermi_level_per_eV_per_atom_of_its_element": {"Pd 4d": 1.02, "Ag 4d": 0.12, "Al 3p": 0.2}}, "ground_state": {"method": "r²SCAN", "program": "our DFT code", "energy_above_hull_meV_per_atom": 43, "magnetic_order": "none"}, "notes_on_the_results": {"notes": ["Within 1.5 eV of the Fermi level the density of states, per eV and atom and averaged over about 0.1 eV, is highest (2.42) at −1.30 eV. It stays above half of that from −2.03 to −0.73 eV, which reaches beyond those 1.5 eV. Within 1.5 eV of the Fermi level it is lowest (0.20) at the upper end of that range."]}, "run_times": {"this_property": ["Our DFT code, r²SCAN single point with density of states (8 atoms, 405 k-points, 2,601-point k-mesh for the density of states): 11 s on 16 vCPUs (AMD EPYC)."]}}